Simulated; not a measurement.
{"material": "amorphous As₂₃Ge₂₁Te₅₆", "family": "selector and phase-change alloys", "design": {"base": "Te", "second": "As", "second_percent": 23, "third": "Ge", "third_percent": 21, "fourth": null, "fourth_percent": 0}, "nominal_atomic_percent": {"As": 23.0, "Ge": 21.0, "Te": 56.0}, "method": "A learned potential (a NEP) cooled 6 melts of about 100 atoms (starting temperature 1200 K) at 0.7 K/ps, under 0.3 GPa, and another, PET-MAD, annealed them. r²SCAN+rVV10 then relaxed each glass's atoms and volume at 0 K. The melts were cooled under a load, which was chosen to bring six trial glasses near their measured densities. So fast a quench leaves more disorder than a real glass has, and the composition may really crystallise or unmix. The cells were relaxed in r²SCAN+rVV10 at one k-point, without spin, first by VASP and then more tightly by our DFT code, which moved a cell's atoms by up to 0.69 Å. The density, the neighbours, the spectrum and HSE06's levels are our DFT code's, of the cells as it left them. The moduli, the formation energy and any dielectric constant are VASP's, of the cells as VASP had left them. A cell counts as relaxed if no force is over 0.15 eV/Å. A learned potential proposes how the ions follow a strain or a field, and directions in which it slides are pinned. That can leave one cell's modulus a fifth too high. The moduli are Voigt's averages, an upper bound. Neighbours are counted within 0.4 Å of the sum of their covalent radii but not across four-membered rings, and their means are over the atoms. The mean bond length averages each kind of bond's median. The formation energy is from the elements' crystals and molecules, whose runs had their own cutoff and k-meshes, with no correction. The electrons' responses are plain r²SCAN's. The spectrum is our DFT code's, of independent electrons on a 2×2×2 mesh, with the empty bands raised by HSE06's shift. Tauc's line is fitted where α is 100,000 to 400,000 per cm. The index is at 1550 nm, from that spectrum alone. The index leaves out the defects' absorption, below the Tauc gap or under 0.25 eV in r²SCAN. A nearly gapless cell's index can be a fifth from the others'. The gap between a cell's HSE06 levels is left out where its gap at Γ in r²SCAN+rVV10 is under 0.25 eV, as such a cell may have a lower state with spin. In plain r²SCAN the mean gap of the cells whose HSE06 gaps are given is 0.49 eV at Γ, but 0.34 eV on the spectrum's mesh, so a gap at Γ can overstate a cell's band gap.", "check_against_measurements": {"summary": "Against measurements on chalcogenide films and glasses, this method's mean error, and its root-mean-square error in a change, were: density 3% low and 4% (32 cases, and 1 with no value); Young's modulus 14% low and 20% (32 cases); index 7% high and 11% (18 cases); dielectric constant κ 4% high and 24% (8 cases, and 2 with no value); Tauc gap 22% low and 29% (27 cases). Over amorphous materials of all sorts, they were 1% high and 2% for 50 bond lengths, and 1% high and 13% for 53 coordination numbers. Between like materials the Tauc gap did no better than predicting no change. There were too few cases to judge dielectric constant κ. No formation energy or thermal conductivity was compared. The check didn't have our DFT code's relaxation, spectra and levels, so the errors with those are untested.", "properties": {"density": {"bar": "met", "least_change_taken_as_resolved": "10%"}, "Young's modulus": {"bar": "missed, with an error in a change of 20%, against a bar of 13% and 44% for predicting no change", "least_change_taken_as_resolved": "22%"}, "refractive index": {"bar": "missed, with an error in a change of 11%, against a bar of 3.5% and 22% for predicting no change", "least_change_taken_as_resolved": "13%"}, "mean bond length": {"bar": "missed, with an error in a change of 2.7% among films, against a bar of 2% and 22% for predicting no change", "least_change_taken_as_resolved": "4%"}, "mean coordination number": {"bar": "missed, with an error in a change of 13% (15% among films), against a bar of 10% and 69% for predicting no change", "least_change_taken_as_resolved": "17%"}}, "failed": {"Tauc gap, between like materials": "an error in a change of 29%, against a bar of 9% and 24% for predicting no change"}}, "density_g_per_cm3": {"mean": 5.333, "standard_error": 0.033, "cells": 6}, "youngs_modulus_gpa": null, "refractive_index": {"mean": 4.401, "standard_error": 0.141, "cells": 6}, "tauc_gap_ev": {"mean": 0.516, "standard_error": 0.088, "cells": 6}, "mean_coordination": {"mean": 2.68, "standard_error": 0.018, "cells": 6}, "mean_bond_length_angstrom": {"mean": 2.631, "standard_error": 0.007, "cells": 6}, "formation_energy_ev_per_atom": {"mean": 0.08, "standard_error": 0.004, "cells": 6}, "reuss_lower_bound_on_youngs_modulus_gpa": null, "neighbours": {"As": {"As": {"number": 1.159, "median_distance_angstrom": 2.493}, "Ge": {"number": 0.529, "median_distance_angstrom": 2.489}, "Te": {"number": 1.333, "median_distance_angstrom": 2.647}}, "Ge": {"As": {"number": 0.579, "median_distance_angstrom": 2.489}, "Ge": {"number": 0.111, "median_distance_angstrom": 2.491}, "Te": {"number": 3.04, "median_distance_angstrom": 2.636}}, "Te": {"As": {"number": 0.548, "median_distance_angstrom": 2.647}, "Ge": {"number": 1.14, "median_distance_angstrom": 2.636}, "Te": {"number": 0.458, "median_distance_angstrom": 2.856}}}, "spectrum": {"note": "Near and below the gap it includes the defect states that so fast a quench leaves. There one cell's transition can dominate, and so coarse a mesh can exaggerate it. Points that those lowest transitions dominate are left out.", "photon_energy_ev": [1.0, 1.5, 2.0, 2.5, 3.0, 3.5], "epsilon_2": [6.972, 11.485, 13.618, 14.39, 14.023, 13.37]}, "each_cells_hse06_gap_between_levels_at_gamma_ev": [1.033, 0.628, 0.94, null, 0.382, 0.605], "hse06_shift_of_the_spectrum_ev": 0.293, "each_cells_refractive_index": [4.137, 4.615, 4.352, 4.38, 4.945, 4.027], "notes_on_the_results": {"why_null": "Values of youngs_modulus_gpa and reuss_lower_bound_on_youngs_modulus_gpa that aren't known to be sound are left out.", "remarks": ["Cell 2 gave no response to a field. As VASP had left it, its ε∞ was very uneven or far too large, as a level in the gap can make it, and is left out.", "Cell 3 gave no response to a field. As VASP had left it, its electrons didn't converge along every axis, and its response is left out.", "Cell 4 gave no response to a field. As VASP had left it, its gap in r²SCAN is under 0.25 eV, which is too narrow for a finite field.", "HSE06's highest filled and lowest empty levels at Γ may be a defect's.", "HSE06's shift is how much further apart it puts the six levels on each side of the gap, on average, than r²SCAN does.", "Tauc's line is fitted to the cells' mean r²SCAN spectrum of independent electrons, raised by HSE06's shift, where α is 100,000 to 400,000 cm⁻¹.", "The cells that have a spectrum have a mean density of 5.333 g/cm³.", "These cells' mean spectrum absorbs at the index's wavelength (α is about 50,000 cm⁻¹), so that figure is the real part."]}, "run_times": ["melt and quench on a learned NEP in LAMMPS, and an anneal on PET-MAD-S 1.6, 6 runs (96 to 104 atoms): 1,003 to 1,110 s each on 4 vCPUs (AMD EPYC).", "r²SCAN+rVV10 relaxation in our DFT code, 6 runs (96 to 104 atoms): 53 to 182 s each on 8 vCPUs (AMD EPYC).", "r²SCAN optical spectrum and HSE06 levels in our DFT code, 6 runs (96 to 104 atoms): 115 to 404 s each on 16 vCPUs (AMD EPYC, Intel Xeon)."]}